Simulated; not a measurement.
{"formula": "Mn5Ga3Ge2", "space_group": "Cmcm", "property": "electric field gradients and quadrupole couplings", "method": {"name": "r²SCAN", "program": "dft", "known_error": "In our tests on 74 crystals, none a known magnet or with a U, 83 quadrupole couplings lay typically 10% from the measured ones, but small ones can be far off, and in four salts with nearly degenerate d orbitals Fe's Mössbauer splittings were mostly 1.6 to 3 times too large."}, "notes": ["The gradients are for atoms at rest. Vzz is the tensor's principal value of largest size. A coupling is the size of eQVzz/h, for the isotope's tabulated quadrupole moment Q (Stone, IAEA, INDC(NDS)-0833, 2021). A site's number counts its element's sites in the structure's order.", "The gradients are those of the magnetic state, whose order, uneven filling of the orbitals or slight distortion can give a site a gradient or an asymmetry that the structure's symmetry forbids. Where it makes a site's atoms differ, the largest is given. An NQR line leaves out the hyperfine field of that order, which would split it.", "The remaining notes are on the crystal's structure and ground state.", "r²SCAN can give a metal moments that are too large, or that the real one lacks, and can choose the wrong order.", "r²SCAN's large moments on Mn made several metals' volumes over 5% too large in our tests."], "caution": "The crystal's structure or ground state is in some doubt; see the notes after the results.", "values": {"sites": {"Mn1": {"Vzz_1e21_V_per_m2": -4.26, "asymmetry": 0.64, "isotope": "55Mn", "quadrupole_coupling_size_MHz": 34.0, "highest_NQR_line_MHz": 9.55}, "Mn2": {"Vzz_1e21_V_per_m2": -2.5, "asymmetry": 0.59, "isotope": "55Mn", "quadrupole_coupling_size_MHz": 20.0, "highest_NQR_line_MHz": 5.66}, "Mn3": {"Vzz_1e21_V_per_m2": 2.15, "asymmetry": 0.66, "isotope": "55Mn", "quadrupole_coupling_size_MHz": 17.2, "highest_NQR_line_MHz": 4.81}, "Ga1": {"Vzz_1e21_V_per_m2": 12.5, "asymmetry": 0.14, "Vzz_axis": "at 76° to its shortest bond (to Mn)", "isotope": "69Ga", "quadrupole_coupling_size_MHz": 51.5, "highest_NQR_line_MHz": 25.8}, "Ga2": {"Vzz_1e21_V_per_m2": -7.51, "asymmetry": 0.33, "Vzz_axis": "towards a neighbouring Mn", "isotope": "69Ga", "quadrupole_coupling_size_MHz": 31.1, "highest_NQR_line_MHz": 15.8}, "Ge1": {"Vzz_1e21_V_per_m2": -11.8, "asymmetry": 0.11, "isotope": "73Ge", "quadrupole_coupling_size_MHz": 55.9, "highest_NQR_line_MHz": 9.31}, "Ge2": {"Vzz_1e21_V_per_m2": -11.4, "asymmetry": 0.43, "isotope": "73Ge", "quadrupole_coupling_size_MHz": 54.2, "highest_NQR_line_MHz": 8.89}}}, "structure": {"cell": {"a": 4.117, "b": 12.739, "c": 11.651}, "sites": [["Mn", "4c", 0, 0.3408, 0.25], ["Mn", "8f", 0, 0.1576, 0.1346], ["Mn", "8f", 0, 0.4805, 0.6287], ["Ga", "4a", 0, 0, 0], ["Ga", "8f", 0, 0.3274, 0.0193], ["Ge", "4c", 0, 0.7086, 0.25], ["Ge", "4c", 0, 0.9658, 0.25]], "relaxed_in": "r²SCAN", "starting_structure": "a calculated one from the Open Quantum Materials Database"}, "ground_state": {"method": "r²SCAN", "program": "dft", "energy_above_hull_meV_per_atom": 86, "magnetic_order": "antiferromagnetic", "kind_of_order_is_decided_in_this_method": false}, "notes_on_the_results": {"notes": ["By Löwdin's projections, Ga1's p orbital along the axis of Vzz holds 0.61 electrons, and the two across it 0.90 each on average; Ga2's p orbital along the axis of Vzz holds 0.92 electrons, and the two across it 0.73 each on average. These counts move charge from anions to cations, so they compare only between sites with like neighbours, and to about 0.03 electron. In our tests such counts followed large changes of a gradient, but not always those of about 10%.", "At Mn1, Mn2, Mn3, Ge1 and Ge2, a coarser mesh of k-points may change the gradient by up to a quarter, or by 0.04 × 10²¹ V/m² where it is small.", "The remaining notes are on the crystal's structure and ground state.", "The magnetic order is undecided, since the lowest states are too close to rank with confidence."]}, "run_times": {"this_property": ["r²SCAN single point with electric field gradients, 2 runs (40 atoms, spin-polarised): 83 s (90 k-points) and 2.0 min (162 k-points) on 16 vCPUs (AMD EPYC).", "r²SCAN single point (40 atoms, 144 k-points, spin-polarised): 4.3 min on 16 vCPUs (AMD EPYC).", "Together these used 2.0 vCPU-hours."]}}